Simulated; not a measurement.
{"formula": "RbAsCl6", "space_group": "F-43m", "property": "Bader charges", "method": {"name": "r²SCAN+rVV10, with Bader's analysis of the density", "program": "our DFT code", "known_error": "In our tests on over 100 crystals, our DFT code's and VASP's mean charges of an element differed by 0.01 e in the median, and by about 0.3 e at most, in perchlorates, where our DFT code's match a calculation with all the electrons."}, "notes": ["A Bader charge is not an oxidation state: in a salt it's usually smaller, and in an alloy it also counts how the atoms share the space.", "Our own script averages the atoms' charges, and gives any maximum of the density on a bond between two like atoms of a non-metal or metalloid to those atoms."], "caution": "The crystal's structure or ground state is in some doubt; see the notes after the results.", "structure": {"cell": {"a": 9.745}, "sites": [["Rb", "4a", 0, 0, 0], ["As", "4c", 0.25, 0.25, 0.25], ["Cl", "24g", 0.0177, 0.25, 0.25]], "relaxed_in": "r²SCAN+rVV10", "starting_structure": "a calculated one, made by putting other elements into a structure from the Materials Project or the Crystallography Open Database and relaxing it with the learned potential PET-OMat"}, "values": {"mean_charges_e": {"Rb": 0.88, "As": 1.87, "Cl": -0.46}, "mean_basin_volumes_Å3": {"Rb": 26.1, "As": 9.5, "Cl": 30.2}}, "ground_state": {"method": "r²SCAN+rVV10", "program": "our DFT code", "energy_above_hull_meV_per_atom": 23, "magnetic_order": "none"}, "notes_on_the_results": {"notes": ["The basins leave out 6% of the cell, where the density is under 0.001 electrons per bohr³.", "The remaining notes are on the crystal's structure and ground state.", "The crystal lies 23 meV per atom above another structure of this formula, one built by analogy with a form of CsAsCl₆, in space group C2/c.", "At its size, the gap in r²SCAN+rVV10 is typically 20 to 40% too narrow, by our tests, and can be under half the real one."]}, "run_times": {"this_property": ["Our DFT code, r²SCAN+rVV10 single point with Bader charges (8 atoms, 6×6×6 k-mesh): 22 s on 4 vCPUs (Intel Xeon)."]}}